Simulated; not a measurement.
{"formula": "La2O2Se", "space_group": "P-3m1", "property": "point defect", "of": {"defect": "interstitial La"}, "method": {"name": "HSE06 supercell at one k-point, with the atoms held where r²SCAN left them after a search in PBEsol, and corrected for its size", "program": "VASP 6.6.1, with our DFT code for the band gap and the permittivities, and pydefect 0.10.1 for the correction", "known_error": "This sort of defect wasn't checked systematically, but donors' levels deeper than 0.1 eV were 0.3 eV from measured ones on average, and anion vacancies' 0.5 eV."}, "notes": ["Charges from +3 to −3 were calculated, in a supercell of 50 atoms whose images lie 10.1 Å apart. There, at one mean-value k-point, away from Γ, VASP relaxed 21 defect structures with PBEsol, and then, with r²SCAN, the best at each charge that the defect held. A relaxation stops, often at its first step in the second functional, once it is predicted to gain under 4 meV more in the first or 8 meV in the second, and that gain is counted. One that runs out of steps may have up to 50 meV left. The size correction (after Kumagai and Oba) uses a static permittivity of 15.7 to 16.2 by axis.", "Each charge's spin was chosen at a k-point that splits degenerate levels, and in PBEsol unless another came close there, so a higher one may be the true one. Only its likeliest places were calculated, so a lower one may have been missed. Only the nearest neighbours are listed, so longer bonds may be left out.", "The remaining notes are on the crystal's structure and ground state.", "The gap in r²SCAN is typically 20 to 30% too narrow, by our tests."], "caution": "Some of these results are doubtful; see the notes after them.", "values": {"host_band_gap_eV": 3.38, "stable_charges": null, "transition_levels": [{"charges": "+3/+2", "above_valence_band_eV": null, "below_conduction_band_eV": null}, {"charges": "+2/+1", "above_valence_band_eV": null, "below_conduction_band_eV": null}, {"charges": "+1/0", "above_valence_band_eV": null, "below_conduction_band_eV": null}]}, "structure": {"cell": {"a": 4.093, "c": 7.172}, "sites": [["La", "2d", "1/3", "2/3", 0.2885], ["O", "2d", "1/3", "2/3", 0.6236], ["Se", "1a", 0, 0, 0]], "relaxed_in": "r²SCAN", "starting_structure": "a measured one from the Crystallography Open Database"}, "ground_state": {"method": "r²SCAN", "program": "our DFT code", "energy_above_hull_meV_per_atom": 0, "magnetic_order": "none"}, "notes_on_the_results": {"notes": ["VASP then ran HSE06 on seven of the defect's structures and on the perfect cell, with the atoms held. Those are the states that were stable in r²SCAN or might become so, with any other spin that lay lowest in PBEsol but that neither of the two could hold, and the hybrid hasn't tested any other charge. The valence-band top is the perfect cell's highest level, moved by r²SCAN's step from its k-point to the true top, and the gap of 3.4 eV is HSE06's by our DFT code.", "The study in r²SCAN has these doubts. The energy at a charge of −3 turns on whether one of its orbitals shifts with a band edge from r²SCAN to HSE06, so neither that nor its levels are settled. At a charge of +2 the electron settles on La, whose empty 4f levels r²SCAN puts too low, so that charge's energy and levels aren't settled. At a charge of +1 the electron settles on La, whose empty 4f levels r²SCAN puts too low, so that charge's energy and levels aren't settled. At a charge of 0 the electron settles on La, whose empty 4f levels r²SCAN puts too low, so that charge's energy and levels aren't settled. At a charge of −1 the electron settles on La, whose empty 4f levels r²SCAN puts too low, so that charge's energy and levels aren't settled. The charge −2 misses being stable by 0.25 eV. But its electron is taken to move with the conduction-band bottom from r²SCAN to HSE06, which adds 0.30 eV, while those at −3 aren't, in much the same structure. So it may be stable, and its energy and levels aren't settled. Whether a charge more negative than +2 is stable isn't known, since that turns on an energy that this method can't give. The hybrid ran only on its structures, so a level beside a charge of +2, +1, 0 and −1 isn't settled here either.", "A charge of −2 isn't counted, since its last carriers may belong to the host, and stay near the defect only in so small a cell. But it may be a real state of the defect.", "As the Fermi level rises through the gap, the defect's charge seems to go from +3 to +2, then +1, then 0, then −2. (+3/+2) isn't settled, and came out 2.01 eV above the valence-band top and 1.37 eV below the conduction-band bottom. (+2/+1) isn't settled, and came out 2.26 eV above the valence-band top and 1.12 eV below the conduction-band bottom. (+1/0) isn't settled, and came out 2.97 eV above the valence-band top and 0.41 eV below the conduction-band bottom. (0/−2) isn't settled, and came out 3.31 eV above the valence-band top and 0.07 eV below the conduction-band bottom. It takes more than one electron at once, but there the charge −1 lies 0.04 eV higher, so near that a negative U isn't shown.", "Counting from the valence-band top, the study from r²SCAN's energies, in the same gap, has (+3/+2) at 1.95 eV; (+2/+1) at 2.15 eV; (+1/0) at 2.88 eV; (0/−1) at 3.09 eV; (−1/−3) at 3.35 eV. Not all of that study's levels are settled.", "At a charge of +3, it has 6 O at 2.36 to 2.60 Å and 1 Se at 3.12 Å. At a charge of +2, with one unpaired electron and 46% of the atoms' spin on one La, it has 6 O at 2.49 to 2.52 Å and 2 Se at 3.43 to 3.48 Å. At a charge of +1, with two unpaired electrons and 45% of the atoms' spin on one La, it has 6 O at 2.55 Å, 6 La at 3.05 Å and 2 Se at 3.48 Å. At a charge of 0, with one unpaired electron and 43% of the atoms' spin on one La, it has 6 O at 2.52 to 2.56 Å, 5 La at 3.06 Å and 2 Se at 3.46 Å. At a charge of −2, with three unpaired electrons and 32% of the atoms' spin on one La, it has 6 O at 2.50 to 2.54 Å, 1 La at 3.05 Å and 2 Se at 3.43 to 3.46 Å.", "Where La has a partly filled d or f shell, its levels are less sure, since its structures and spins come from semilocal functionals, and a hybrid too can misplace such a shell. Much of the conduction-band bottom lies on La, whose 4f levels r²SCAN misplaces, so the defect's levels are less sure than usual. That near the conduction-band bottom, and at so high a charge, (0/−2) may not lie in the gap at all, given the error of the correction for the cell's size.", "HSE06 often makes so wide a gap too narrow, by a few tenths of an eV or, in the widest, by over 2 eV, so levels may lie further from one edge or both than is given, and one just inside the true gap may be missed."]}, "run_times": {"this_property": ["Our DFT code, r²SCAN single point (5 atoms, 144 k-points): 4 s on 4 vCPUs (Intel Xeon 6975P-C).", "Our DFT code, HSE06 single point (5 atoms, 144 k-points): 18 s on 16 vCPUs (AMD EPYC).", "Our DFT code, r²SCAN single point with band energies (5 atoms, 196 k-points, bands at 4 k-points): 6 s on 4 vCPUs (Intel Xeon Platinum 8375C).", "Our DFT code, r²SCAN DFPT Γ-point phonons, permittivity and Born charges with their ground state (5 atoms, 196 k-points, further k-points of its own for the field's response): 12 s on 16 vCPUs (AMD EPYC).", "pydefect, finite-size charge corrections, 35 runs: 2 to 3 s each on 4 vCPUs, summing to 79 s.", "Its runs, timed or not, include those on the perfect crystal, and the semilocal search for the defect's structures."]}}